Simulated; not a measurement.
{"material": "amorphous SiO₂/largely crystalline HfO₂ with an oxide layer of 50% Po and 50% Th", "family": "dipole layers between amorphous silica and largely crystalline hafnia", "design": {"dopant": "Th", "codopant": "Po", "share": 50}, "added_cations_1e14_per_cm2": {"Po": 3.63, "Th": 3.63}, "method": "Learned potentials made this structure. NEP89 quenched the two films, and PET-MAD relaxed them, and then, with every mass set to 25 u, melted the middle of the stack at 5000 K, held it at 3200 K for 4.5 ps, cooled it to 1400 K in 9 ps and then to 100 K, and relaxed it. r²SCAN at 500 eV (PAW, Γ point, dipole correction) then relaxed it for up to 12 steps, towards 0.12 eV/Å. Atoms tagged 0 stayed where the potentials put them, and those tagged 2 moved as one body. The undoped stacks' and crystalline oxides' values were calculated beforehand in the DFT code, with the same PAW files. A threshold shift is the vacuum step of a blank, which is the same stack with a layer of HfO₂, less this stack's.", "check_against_measurements": "This method missed its check: for six elements, differences between mean shifts were 0.32 V off, where 0.25 was allowed and predicting no change gives 0.44. That supports a large change's direction, and not its size. The other quantities are unchecked. No measured shift was compared for Po. No measured shift was compared for Th.", "limits": "There is no silicon channel, gate metal or fixed charge, and the layer was put at the interface by hand. The potentials have no explicit long-range electrostatics. PET-MAD's energies favour large dipoles more than r²SCAN's do, so it probably exaggerates differences between layers. The slab's free faces can set its gap. The melt's height is fixed by an assumed volume for each oxide, which the added thickness mostly repeats.", "note": "This is one small glass. Its step scatters from glass to glass by 0.6 to 1.2 V, depending on the layer, so only the mean of many is a prediction. A state's shares are as the DFT code divides it among the atoms, and another division would give other shares.", "zero_of_the_shifts": "The blank only adds HfO₂ to HfO₂, which should shift nothing, yet its vacuum step lies 0.26 ± 0.05 V from that of the stack with no layer, for an unknown cause. So the zero of these shifts is unsure by about that much, and those from the blank were mostly more negative than the measured ones.", "threshold_shift_of_all_cells_V": {"mean": -0.834, "standard_error": 0.07, "cells": 127, "mean_from_the_stack_with_no_layer": -0.569}, "r2SCAN": {"vacuum_step_hafnia_less_silica_eV": -1.341, "slab_gap_eV": 3.295, "highest_filled_state_shares": {"O": 0.89, "Si": 0.01, "Hf": 0.01, "Th": 0.03, "Po": 0.06}, "lowest_empty_state_shares": {"O": 0.49, "Si": 0.01, "Hf": 0.05, "Th": 0.02, "Po": 0.44}, "threshold_shift_V": -0.52, "largest_force_left_eV_per_angstrom": 0.077, "dopants": {"Po": {"effective_coordination_number": 3.57, "oxygen_bond_angstrom": 2.088, "share_of_its_oxygens_on_Si": 0.23, "share_of_its_oxygens_on_Hf": 0.54}, "Th": {"effective_coordination_number": 5.41, "oxygen_bond_angstrom": 2.34, "share_of_its_oxygens_on_Si": 0.53, "share_of_its_oxygens_on_Hf": 0.42}}, "Si_O_Si_bridges": 41, "oxygens_on_one_Si": 14, "O_O_bonds": 0}, "structure_from_the_learned_potentials": {"cell_angstrom": [10.5, 10.5, 30.0], "elements": "O O O O Si O Si O O O O O Si O O Si Si Si O Si Si O O O Si O Si O O Si O O O Si O O O O O Si Si O O Si O O O O O Si Si O O O O O O Si Si O Si O O O Si Si O O Si O O Si O Hf Hf O O O O O O O O O O O O Hf O O Hf Hf O O O Hf Hf O O Hf O Hf Hf O Hf Hf Hf Hf O O Hf O Hf O O O O O O O O O O Hf O O O O Hf Hf Hf Hf O O O O Hf O Hf O O Hf O O O O Th O O Th O Th O O Th O Po O O O O O O Po Po O Po O", "tags": "010011110010000101000110111100010010000011101100100010111111000110101101212112222211122112221222111211121121112222121111211121222112122222212111111111111111111111111111", "positions_angstrom": [[7.958, 3.794, 7.805], [5.945, 8.422, 10.229], [5.118, 6.359, 5.505], [9.864, 5.05, 6.254], [2.924, 9.664, 9.728], [10.1, 0.466, 10.313], [5.266, 3.623, 13.956], [5.467, 10.365, 11.815], [9.252, 0.925, 7.956], [0.346, 1.408, 5.823], [4.202, 2.454, 14.223], [6.62, 9.999, 7.819], [1.799, 3.466, 8.767], [5.679, 4.941, 7.594], [5.818, 0.955, 5.646], [1.565, 8.427, 14.395], [1.825, 1.175, 6.501], [4.97, 8.833, 11.514], [1.164, 7.209, 6.712], [4.845, 2.131, 6.196], [5.746, 4.946, 5.961], [6.304, 3.572, 9.87], [7.069, 1.952, 11.959], [1.703, 10.051, 6.506], [0.906, 1.359, 10.672], [5.167, 7.825, 12.729], [8.376, 5.854, 11.832], [8.108, 4.244, 11.613], [5.318, 7.782, 7.834], [0.31, 5.913, 7.286], [3.46, 8.271, 6.16], [0.844, 2.843, 9.959], [8.858, 8.914, 8.985], [5.643, 9.071, 8.768], [3.387, 8.828, 11.055], [2.117, 8.838, 8.585], [7.311, 4.863, 5.496], [4.976, 3.59, 5.444], [1.847, 2.175, 7.789], [2.095, 8.552, 6.986], [9.325, 7.491, 9.553], [2.702, 0.823, 20.381], [7.563, 0.278, 10.138], [9.296, 1.217, 6.327], [7.53, 6.113, 13.16], [3.165, 3.935, 9.53], [4.357, 10.012, 9.086], [9.771, 6.56, 8.311], [9.967, 5.888, 12.25], [6.4, 3.652, 8.278], [5.002, 7.804, 6.234], [8.697, 2.614, 5.75], [0.008, 7.863, 10.576], [8.28, 0.032, 5.777], [6.222, 9.816, 14.89], [8.146, 8.235, 14.664], [1.905, 6.378, 11.276], [8.937, 0.025, 9.294], [7.0, 0.38, 11.659], [4.668, 7.964, 16.244], [6.719, 10.214, 6.181], [3.318, 1.574, 5.923], [5.481, 2.404, 7.706], [1.088, 1.452, 12.251], [7.774, 9.802, 14.366], [8.514, 4.124, 6.308], [2.175, 0.52, 10.085], [6.064, 8.851, 5.557], [6.733, 3.406, 11.411], [8.206, 6.684, 10.446], [1.253, 4.799, 8.018], [0.569, 7.05, 11.848], [6.414, 2.491, 22.732], [6.373, 7.495, 19.069], [7.879, 2.488, 24.124], [9.501, 9.692, 18.223], [5.187, 0.811, 20.899], [1.161, 5.991, 22.735], [1.162, 9.495, 22.732], [1.164, 2.494, 22.742], [9.137, 9.504, 22.534], [3.925, 7.745, 24.491], [5.396, 9.588, 18.93], [4.713, 2.269, 18.742], [7.576, 2.89, 19.207], [6.732, 4.236, 24.554], [3.888, 9.505, 22.535], [9.172, 0.972, 17.034], [7.02, 8.155, 17.326], [3.924, 4.243, 24.501], [5.301, 7.739, 23.025], [7.884, 5.988, 24.123], [7.929, 7.959, 20.25], [1.487, 7.744, 24.544], [9.14, 2.492, 22.542], [5.295, 0.741, 23.024], [7.473, 4.253, 17.578], [3.639, 0.184, 16.705], [2.22, 6.582, 19.885], [0.046, 0.744, 23.026], [2.564, 7.097, 14.488], [5.391, 9.712, 16.723], [9.342, 9.554, 20.272], [6.737, 7.739, 24.55], [3.95, 5.788, 20.441], [3.878, 9.671, 20.382], [7.884, 9.492, 24.121], [9.316, 2.346, 20.287], [7.97, 0.59, 20.309], [2.526, 9.134, 19.002], [2.634, 5.991, 24.121], [6.411, 9.49, 22.735], [2.632, 2.492, 24.129], [9.171, 4.243, 24.498], [2.955, 4.059, 19.543], [1.48, 0.741, 24.553], [7.78, 5.806, 18.947], [2.66, 2.743, 16.763], [4.917, 7.71, 20.786], [5.044, 4.156, 21.0], [9.171, 0.74, 24.499], [0.025, 5.768, 15.35], [0.46, 3.214, 14.489], [3.903, 4.012, 17.712], [6.728, 0.741, 24.55], [8.778, 0.225, 15.211], [3.922, 0.744, 24.497], [1.483, 4.245, 24.556], [0.049, 7.744, 23.022], [6.424, 1.16, 19.194], [9.344, 6.221, 20.263], [0.048, 4.24, 23.03], [7.937, 5.633, 16.085], [9.138, 5.994, 22.538], [9.176, 7.745, 24.491], [3.891, 5.989, 22.538], [2.633, 9.496, 24.119], [3.889, 2.496, 22.543], [5.296, 4.237, 23.029], [10.347, 6.668, 18.461], [6.412, 5.987, 22.739], [3.765, 2.478, 20.506], [7.05, 0.606, 17.406], [9.965, 4.297, 20.729], [4.962, 5.984, 18.746], [10.17, 1.955, 18.573], [2.095, 1.568, 14.17], [7.882, 10.104, 12.768], [5.693, 4.02, 16.943], [5.901, 7.019, 14.66], [2.28, 9.84, 14.178], [8.951, 4.126, 14.499], [4.7, 5.08, 14.458], [0.669, 8.07, 13.073], [9.216, 7.605, 16.546], [0.643, 8.422, 15.749], [2.055, 1.001, 17.736], [5.413, 3.885, 12.254], [8.646, 2.98, 16.528], [0.685, 0.837, 16.247], [2.466, 4.058, 12.648], [6.822, 3.435, 14.34], [2.635, 5.474, 16.97], [1.959, 5.154, 14.946], [3.451, 5.05, 11.292], [10.393, 7.84, 20.906], [1.883, 7.345, 18.079], [10.403, 0.699, 20.941]]}, "structure_after_r2SCAN": {"cell_angstrom": [10.5, 10.5, 30.0], "elements": "O O O O Si O Si O O O O O Si O O Si Si Si O Si Si O O O Si O Si O O Si O O O Si O O O O O Si Si O O Si O O O O O Si Si O O O O O O Si Si O Si O O O Si Si O O Si O O Si O Hf Hf O O O O O O O O O O O O Hf O O Hf Hf O O O Hf Hf O O Hf O Hf Hf O Hf Hf Hf Hf O O Hf O Hf O O O O O O O O O O Hf O O O O Hf Hf Hf Hf O O O O Hf O Hf O O Hf O O O O Th O O Th O Th O O Th O Po O O O O O O Po Po O Po O", "tags": "010011110010000101000110111100010010000011101100100010111111000110101101212112222211122112221222111211121121112222121111211121222112122222212111111111111111111111111111", "positions_angstrom": [[7.958, 3.794, 7.805], [5.994, 8.438, 10.214], [5.118, 6.359, 5.505], [9.864, 5.05, 6.254], [2.939, 9.648, 9.743], [10.141, 0.452, 10.31], [5.608, 3.738, 13.961], [5.598, 10.368, 11.847], [9.252, 0.925, 7.956], [0.346, 1.408, 5.823], [4.551, 2.552, 14.187], [6.62, 9.999, 7.819], [1.799, 3.466, 8.767], [5.679, 4.941, 7.594], [5.818, 0.955, 5.646], [1.98, 8.493, 14.238], [1.825, 1.175, 6.501], [5.062, 8.854, 11.522], [1.164, 7.209, 6.712], [4.845, 2.131, 6.196], [5.746, 4.946, 5.961], [6.316, 3.631, 9.874], [7.107, 2.019, 11.914], [1.703, 10.051, 6.506], [0.933, 1.36, 10.688], [5.321, 7.831, 12.71], [8.507, 5.89, 11.805], [8.273, 4.29, 11.511], [5.318, 7.782, 7.834], [0.31, 5.913, 7.286], [3.46, 8.271, 6.16], [0.857, 2.843, 9.965], [8.858, 8.914, 8.985], [5.643, 9.071, 8.768], [3.468, 8.832, 11.07], [2.117, 8.838, 8.585], [7.311, 4.863, 5.496], [4.976, 3.59, 5.444], [1.847, 2.175, 7.789], [2.095, 8.552, 6.986], [9.393, 7.52, 9.549], [3.27, 1.116, 20.18], [7.593, 0.334, 10.101], [9.296, 1.217, 6.327], [7.678, 6.145, 13.133], [3.188, 3.915, 9.51], [4.357, 10.012, 9.086], [9.771, 6.56, 8.311], [10.104, 5.94, 12.237], [6.4, 3.652, 8.278], [5.002, 7.804, 6.234], [8.697, 2.614, 5.75], [0.119, 7.871, 10.534], [8.28, 0.032, 5.777], [6.61, 9.917, 14.813], [8.502, 8.292, 14.492], [2.022, 6.323, 11.191], [8.967, 0.029, 9.291], [7.103, 0.444, 11.64], [4.997, 8.194, 16.282], [6.719, 10.214, 6.181], [3.318, 1.574, 5.923], [5.481, 2.404, 7.706], [1.134, 1.507, 12.261], [8.149, 9.869, 14.259], [8.514, 4.124, 6.308], [2.203, 0.511, 10.11], [6.064, 8.851, 5.557], [6.865, 3.492, 11.385], [8.283, 6.75, 10.464], [1.253, 4.799, 8.018], [0.737, 7.073, 11.794], [7.004, 2.763, 22.595], [6.93, 7.749, 18.968], [8.469, 2.761, 23.987], [10.036, 9.924, 18.097], [5.745, 1.069, 20.772], [1.751, 6.264, 22.598], [1.751, 9.768, 22.594], [1.754, 2.767, 22.604], [9.727, 9.777, 22.397], [4.515, 8.017, 24.354], [5.926, 9.843, 18.821], [5.287, 2.525, 18.612], [8.118, 3.132, 19.125], [7.321, 4.509, 24.417], [4.478, 9.778, 22.398], [9.659, 1.136, 16.885], [7.48, 8.368, 17.182], [4.513, 4.515, 24.364], [5.891, 8.012, 22.888], [8.474, 6.26, 23.986], [8.518, 8.212, 20.109], [2.076, 8.016, 24.407], [9.729, 2.764, 22.405], [5.885, 1.014, 22.887], [7.984, 4.467, 17.512], [4.098, 0.448, 16.608], [2.811, 6.864, 19.694], [0.635, 1.017, 22.889], [2.971, 7.164, 14.318], [5.816, 9.933, 16.651], [9.917, 9.81, 20.146], [7.326, 8.012, 24.413], [4.51, 6.063, 20.304], [4.408, 9.937, 20.246], [8.474, 9.765, 23.984], [9.88, 2.598, 20.145], [8.536, 0.837, 20.191], [3.068, 9.392, 18.862], [3.223, 6.264, 23.984], [7.001, 9.763, 22.598], [3.222, 2.765, 23.992], [9.761, 4.516, 24.361], [3.518, 4.328, 19.428], [2.069, 1.014, 24.416], [8.362, 6.072, 18.806], [3.086, 2.968, 16.762], [5.496, 7.977, 20.659], [5.626, 4.433, 20.861], [9.76, 1.013, 24.362], [0.443, 5.91, 15.225], [0.899, 3.376, 14.475], [4.401, 4.242, 17.579], [7.318, 1.014, 24.413], [9.209, 0.222, 15.124], [4.511, 1.017, 24.36], [2.073, 4.518, 24.418], [0.638, 8.017, 22.885], [6.98, 1.392, 19.081], [9.951, 6.493, 20.094], [0.637, 4.513, 22.893], [8.404, 5.786, 15.974], [9.728, 6.266, 22.401], [9.765, 8.018, 24.354], [4.481, 6.261, 22.401], [3.222, 9.768, 23.982], [4.478, 2.769, 22.406], [5.886, 4.51, 22.892], [10.931, 6.974, 18.281], [7.002, 6.26, 22.602], [4.354, 2.756, 20.372], [7.561, 0.811, 17.292], [10.535, 4.559, 20.561], [5.538, 6.245, 18.623], [10.68, 2.169, 18.406], [2.426, 1.666, 14.044], [8.129, 10.242, 12.676], [6.22, 4.252, 16.874], [6.176, 7.159, 14.645], [2.679, 9.906, 13.962], [9.334, 4.274, 14.416], [5.024, 5.152, 14.575], [0.959, 8.091, 13.006], [9.663, 7.77, 16.392], [1.15, 8.53, 15.658], [2.496, 1.198, 17.64], [5.633, 4.092, 12.269], [9.099, 3.154, 16.417], [1.169, 1.006, 16.1], [2.768, 4.108, 12.631], [7.182, 3.525, 14.258], [3.102, 5.699, 16.865], [2.348, 5.237, 14.878], [3.608, 5.072, 11.174], [10.986, 8.106, 20.763], [2.465, 7.608, 17.883], [10.987, 0.963, 20.791]]}, "run_times": ["melt and quench of 2 cells with the learned potential PET-MAD, 64 runs (168 atoms): 4,283 to 6,099 s each on 4 vCPUs (AMD EPYC).", "r²SCAN relaxation, 128 runs (168 atoms): 510 to 3,477 s each on 16 vCPUs (AMD EPYC, Intel Xeon).", "HSE06 single point, 4 runs (168 atoms): 760 to 1,526 s each on 16 vCPUs (AMD EPYC, Intel Xeon)."]}